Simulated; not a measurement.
{"formula": "NaTl2CaBr5", "space_group": "Cmc2_1", "property": "electric field gradients and quadrupole couplings", "method": {"name": "r²SCAN+rVV10", "program": "dft", "known_error": "In our tests on 74 crystals, 83 quadrupole couplings of various elements lay typically 10% from the measured ones, and within 25% four times in five, though small ones can be far off."}, "notes": ["The gradients are for atoms at rest. Vzz is the tensor's principal value of largest size. A coupling is the size of eQVzz/h, for the isotope's tabulated quadrupole moment Q (Stone, IAEA, INDC(NDS)-0833, 2021). A site's number counts its element's sites in the structure's order.", "Spin–orbit coupling is left out, which can move the gradients at and beside Tl. In our tests it moved some heavy elements' by next to nothing, and Bi's in Bi₂Se₃ by over half.", "We haven't compared a gradient at Tl1 and Tl2 with measurement, so the known error doesn't cover it.", "The remaining notes are on the crystal's structure and ground state.", "Without spin–orbit coupling, the gap in r²SCAN+rVV10 of a halide of Tl or Pb is typically about 10% too narrow.", "With spin–orbit coupling a gap in r²SCAN+rVV10 is usually too narrow, so it needn't be nearer the real one than the gap without."], "caution": "Some of these results are doubtful; see the notes after them.", "values": {"sites": {"Na": {"Vzz_1e21_V_per_m2": -0.9, "asymmetry": 0.92, "isotope": "23Na", "quadrupole_coupling_size_MHz": 2.26, "highest_NQR_line_MHz": 1.28}, "Tl1": {"Vzz_1e21_V_per_m2": 6.01, "asymmetry": 0.52}, "Tl2": {"Vzz_1e21_V_per_m2": -9.19, "asymmetry": 0.87}, "Ca": {"Vzz_1e21_V_per_m2": 0.89, "asymmetry": 0.38, "isotope": "43Ca", "quadrupole_coupling_size_MHz": 0.878, "highest_NQR_line_MHz": 0.185}, "Br1": {"Vzz_1e21_V_per_m2": -7.57, "asymmetry": 0.15, "Vzz_axis": "towards a neighbouring Na", "isotope": "79Br", "quadrupole_coupling_size_MHz": 56.5, "highest_NQR_line_MHz": 28.4}, "Br2": {"Vzz_1e21_V_per_m2": -3.71, "asymmetry": 0.95, "Vzz_axis": "along a", "isotope": "79Br", "quadrupole_coupling_size_MHz": 27.7, "highest_NQR_line_MHz": 15.8}, "Br3": {"Vzz_1e21_V_per_m2": 3.19, "asymmetry": 0.73, "Vzz_axis": "along a", "isotope": "79Br", "quadrupole_coupling_size_MHz": 23.8, "highest_NQR_line_MHz": 12.9}, "Br4": {"Vzz_1e21_V_per_m2": -6.36, "asymmetry": 0.54, "Vzz_axis": "at 74° to its shortest bond (to Ca)", "isotope": "79Br", "quadrupole_coupling_size_MHz": 47.5, "highest_NQR_line_MHz": 24.9}, "Br5": {"Vzz_1e21_V_per_m2": 6.25, "asymmetry": 0.84, "Vzz_axis": "towards a neighbouring Ca", "isotope": "79Br", "quadrupole_coupling_size_MHz": 46.6, "highest_NQR_line_MHz": 25.9}}}, "structure": {"cell": {"a": 4.333, "b": 18.607, "c": 14.251}, "sites": [["Na", "4a", 0, 0.0287, 0], ["Tl", "4a", 0, 0.3653, 0.1573], ["Tl", "4a", 0, 0.4039, 0.78], ["Ca", "4a", 0, 0.2848, 0.4388], ["Br", "4a", 0, 0.0085, 0.6853], ["Br", "4a", 0, 0.131, 0.4608], ["Br", "4a", 0, 0.1888, 0.0719], ["Br", "4a", 0, 0.2269, 0.801], ["Br", "4a", 0, 0.4349, 0.3912]], "relaxed_in": "r²SCAN+rVV10", "starting_structure": "a calculated one from the Alexandria database"}, "ground_state": {"method": "r²SCAN+rVV10", "program": "dft", "energy_above_hull_meV_per_atom": 36, "magnetic_order": "none"}, "notes_on_the_results": {"notes": ["By Löwdin's projections, Br1's p orbital along the axis of Vzz holds 1.89 electrons, and the two across it 1.78 each on average; Br4's p orbital along the axis of Vzz holds 1.83 electrons, and the two across it 1.80 each on average; Br5's p orbital along the axis of Vzz holds 1.81 electrons, and the two across it 1.88 each on average. These counts move charge from anions to cations, so they compare only between sites with like neighbours, and to about 0.03 electron. In our tests an imbalance of under 0.2 electron followed the gradient poorly.", "Where the asymmetry is near 1, Vzz's sign and axis say little."]}, "run_times": {"this_property": ["r²SCAN+rVV10 single point with electric field gradients (18 atoms, 80 k-points): 33 s on 16 vCPUs (Intel Xeon).", "r²SCAN+rVV10 single point (18 atoms, 80 k-points): 28 s on 16 vCPUs (Intel Xeon).", "Together these used 16 vCPU-minutes."]}}